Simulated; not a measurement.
{"formula": "La5Ru2Sb", "space_group": "I4/mcm", "property": "electric field gradients and quadrupole couplings", "method": {"name": "r²SCAN", "program": "dft", "known_error": "In our tests on 74 crystals, 83 quadrupole couplings of various elements lay typically 10% from the measured ones, and within 25% four times in five, though small ones can be far off."}, "notes": ["The gradients are for atoms at rest. Vzz is the tensor's principal value of largest size. A coupling is the size of eQVzz/h, for the isotope's tabulated quadrupole moment Q (Stone, IAEA, INDC(NDS)-0833, 2021). A site's number counts its element's sites in the structure's order.", "Spin–orbit coupling is left out, which can move the gradients at and beside Sb. In our tests it moved some heavy elements' by next to nothing, and Bi's in Bi₂Se₃ by over half."], "caution": "Some of these results are doubtful; see the notes after them.", "values": {"sites": {"La1": {"Vzz_1e21_V_per_m2": -1.84, "asymmetry": 0.0, "isotope": "139La", "quadrupole_coupling_size_MHz": 9.16, "highest_NQR_line_MHz": 1.96}, "La2": {"Vzz_1e21_V_per_m2": 9.51, "asymmetry": 0.25, "isotope": "139La", "quadrupole_coupling_size_MHz": 47.4, "highest_NQR_line_MHz": 10.1}, "Ru": {"Vzz_1e21_V_per_m2": -2.12, "asymmetry": 0.43, "isotope": "101Ru", "quadrupole_coupling_size_MHz": 23.5, "highest_NQR_line_MHz": 6.82}, "Sb": {"Vzz_1e21_V_per_m2": -0.92, "asymmetry": 0.0, "Vzz_axis": "along c (towards a neighbouring La)", "isotope": "121Sb", "quadrupole_coupling_size_MHz": 12.1, "highest_NQR_line_MHz": 3.62}}}, "structure": {"cell": {"a": 8.092, "c": 13.993}, "sites": [["La", "4c", 0, 0, 0], ["La", "16l", 0.1598, 0.6598, 0.1317], ["Ru", "8h", 0.3512, 0.8512, 0], ["Sb", "4a", 0, 0, 0.25]], "relaxed_in": "r²SCAN", "starting_structure": "a calculated one from the Alexandria database"}, "ground_state": {"method": "r²SCAN", "program": "dft", "energy_above_hull_meV_per_atom": 49, "magnetic_order": "none"}, "notes_on_the_results": {"notes": ["By Löwdin's projections, Sb's p orbital along the axis of Vzz holds 1.27 electrons, and the two across it 1.29 each on average. These counts move charge from anions to cations, so they compare only between sites with like neighbours, and to about 0.03 electron. In our tests an imbalance of under 0.2 electron followed the gradient poorly.", "At La1, La2 and Ru, a coarser mesh of k-points may change the gradient by up to a quarter, or by 0.04 × 10²¹ V/m² where it is small."]}, "run_times": {"this_property": ["r²SCAN single point with electric field gradients (16 atoms, 432 k-points): 18 s on 16 vCPUs (AMD EPYC).", "r²SCAN single point with electric field gradients (16 atoms, 200 k-points): 37 s on 4 vCPUs (AMD EPYC).", "r²SCAN single point (16 atoms, 200 k-points): 60 s on 4 vCPUs (AMD EPYC).", "Together these used 11 vCPU-minutes."]}}